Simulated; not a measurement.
{"material": "amorphous SiO₂/largely crystalline HfO₂ with an oxide layer of 50% Dy and 50% Lu", "family": "dipole layers between amorphous silica and largely crystalline hafnia", "design": {"dopant": "Lu", "codopant": "Dy", "share": 50}, "added_cations_1e14_per_cm2": {"Dy": 3.63, "Lu": 3.63}, "method": "Learned potentials made this structure. NEP89 quenched the two films, and PET-MAD relaxed them, and then, with every mass set to 25 u, melted the middle of the stack at 5000 K, held it at 3200 K for 4.5 ps, cooled it to 1400 K in 9 ps and then to 100 K, and relaxed it. r²SCAN in our DFT code at 500 eV (PAW, Γ point, dipole correction) then relaxed it for up to 12 steps, towards 0.12 eV/Å. Atoms tagged 0 stayed where the potentials put them, and those tagged 2 moved as one body. The undoped stacks' and crystalline oxides' values were calculated beforehand in our DFT code, with the same PAW files. A threshold shift is the vacuum step of a blank, which is the same stack with a layer of HfO₂, less this stack's. The learned potential is poor for open 4f shells, so it melted Y in place of Dy, and only the DFT relaxation tells the two apart. There Dy is trivalent, with its 4f electrons held in the core, so their levels are left out of the gap.", "check_against_measurements": "This method missed its check: for six elements, differences between mean shifts were 0.32 V off, where 0.25 was allowed and predicting no change gives 0.44. That supports a large change's direction, and not its size. The other quantities are unchecked. Measured with Dy alone, in other stacks: about −0.25 V from a 1 nm cap, of which an unknown share reached the interface (Van Elshocht et al., Journal of Vacuum Science and Technology B 27, 209, 2009). No measured shift was compared for Lu.", "limits": "There is no silicon channel, gate metal or fixed charge, and the layer was put at the interface by hand. The potentials have no explicit long-range electrostatics. PET-MAD's energies favour large dipoles more than r²SCAN's do, so it probably exaggerates differences between layers. The slab's free faces can set its gap. The melt's height is fixed by an assumed volume for each oxide, which the added thickness mostly repeats.", "note": "This is one small glass. Its step scatters from glass to glass by 0.6 to 1.2 V, depending on the layer, so only the mean of many is a prediction. A state's shares are as our DFT code divides it among the atoms, and another division would give other shares.", "caution": "Some of these results are doubtful; see the notes after them.", "zero_of_the_shifts": "The blank only adds HfO₂ to HfO₂, which should shift nothing, yet its vacuum step lies 0.26 ± 0.05 V from that of the stack with no layer, for an unknown cause. So the zero of these shifts is unsure by about that much, and those from the blank were mostly more negative than the measured ones.", "threshold_shift_of_all_cells_V": {"mean": -0.386, "standard_error": 0.072, "cells": 128, "mean_from_the_stack_with_no_layer": -0.121}, "r2SCAN": {"vacuum_step_hafnia_less_silica_eV": -0.969, "slab_gap_eV": 4.322, "highest_filled_state_shares": {"Si": 0.0, "O": 0.95, "Hf": 0.05, "Lu": 0.0, "Dy": 0.0}, "lowest_empty_state_shares": {"Si": 0.01, "O": 0.49, "Hf": 0.38, "Lu": 0.01, "Dy": 0.1}, "threshold_shift_V": -1.432, "largest_force_left_eV_per_angstrom": 0.078, "dopants": {"Dy": {"effective_coordination_number": 5.82, "oxygen_bond_angstrom": 2.305, "share_of_its_oxygens_on_Si": 0.48, "share_of_its_oxygens_on_Hf": 0.6}, "Lu": {"effective_coordination_number": 5.09, "oxygen_bond_angstrom": 2.193, "share_of_its_oxygens_on_Si": 0.59, "share_of_its_oxygens_on_Hf": 0.47}}, "Si_O_Si_bridges": 39, "oxygens_on_one_Si": 18, "O_O_bonds": 0}, "structure_from_the_learned_potentials": {"cell_angstrom": [10.5, 10.5, 29.0], "elements": "Si O O O O O Si Si Si O O Si O O O O Si O Si O O Si Si O O O Si O O Si O O Si Si O Si O Si O O Si Si Si O O O O O Si O O O O O O O O O Si O O O Si O Si O Si O O O Si O Hf Hf Hf O O O O O O O O O O O O Hf Hf Hf O O Hf Hf Hf O Hf Hf O Hf Hf O O O O O Hf O O O Hf Hf O Hf O O O Hf O Hf O O O O O O O O Hf O O O O O O Hf Hf Hf O Hf O O O O Lu O Lu O Dy O O O Lu O O Lu O O O Dy O Dy O Dy", "tags": "11100010111010010101100000010100011110001100100101010010101101101001010122221122211221111112112221212121112211112111221221111222221221212221112211111111111111111111", "positions_angstrom": [[5.102, 7.792, 10.822], [8.688, 5.529, 9.986], [6.195, 1.463, 10.885], [1.648, 9.165, 5.61], [3.771, 7.743, 5.232], [7.476, 1.032, 5.873], [0.719, 3.126, 12.866], [8.667, 5.42, 8.286], [7.234, 5.324, 10.839], [2.937, 1.548, 15.832], [4.374, 3.207, 11.231], [5.131, 8.196, 6.019], [2.029, 6.678, 14.491], [7.151, 5.95, 8.166], [3.136, 3.356, 7.175], [6.158, 6.557, 10.782], [9.757, 3.975, 6.264], [0.076, 9.663, 18.549], [4.71, 3.02, 7.147], [7.902, 8.689, 8.454], [1.929, 4.484, 9.26], [0.182, 9.459, 6.226], [2.316, 7.725, 5.928], [6.136, 0.165, 7.895], [9.752, 8.157, 5.888], [8.655, 4.036, 7.452], [6.038, 0.501, 6.335], [9.435, 10.241, 12.608], [9.465, 2.635, 5.458], [1.679, 5.21, 10.7], [4.958, 1.707, 6.209], [1.26, 6.576, 5.509], [10.224, 6.617, 6.073], [2.49, 7.894, 15.485], [4.551, 4.464, 13.697], [5.581, 2.787, 10.224], [4.135, 7.845, 15.599], [5.891, 5.716, 7.177], [1.317, 1.88, 8.477], [0.708, 3.971, 6.981], [6.612, 9.415, 8.787], [3.691, 4.089, 12.397], [0.189, 0.71, 8.635], [9.818, 6.382, 7.645], [4.841, 8.418, 18.199], [0.458, 9.828, 7.802], [9.933, 0.17, 5.51], [6.649, 3.992, 10.216], [9.016, 1.282, 6.226], [2.338, 9.129, 14.457], [6.062, 6.858, 6.003], [10.339, 0.198, 10.103], [9.345, 1.273, 7.847], [4.539, 5.926, 8.069], [3.732, 7.585, 9.922], [2.402, 7.455, 7.538], [4.514, 7.999, 12.308], [9.585, 5.311, 5.335], [9.224, 8.828, 13.416], [10.28, 4.255, 13.678], [4.741, 8.423, 7.59], [1.846, 7.804, 16.982], [0.143, 0.337, 11.679], [5.104, 2.772, 8.691], [5.175, 7.631, 16.814], [5.697, 9.625, 5.512], [1.774, 3.389, 8.046], [0.62, 4.298, 11.512], [5.662, 4.224, 6.577], [3.066, 5.366, 11.589], [3.788, 7.325, 8.345], [5.776, 9.124, 10.142], [4.542, 4.443, 23.328], [8.042, 9.696, 23.346], [6.291, 1.779, 22.232], [8.041, 0.664, 21.954], [2.885, 1.553, 20.176], [0.758, 2.099, 14.23], [6.293, 8.401, 23.716], [4.542, 3.19, 21.744], [8.045, 8.445, 21.761], [7.124, 9.743, 19.522], [10.01, 3.618, 16.509], [6.289, 5.591, 23.761], [6.288, 0.345, 23.768], [4.611, 4.536, 19.205], [5.283, 3.131, 16.689], [9.429, 9.96, 16.778], [4.562, 6.498, 19.39], [9.518, 4.539, 18.262], [6.274, 7.074, 20.17], [4.542, 0.663, 21.946], [8.319, 6.742, 16.381], [1.197, 7.976, 18.97], [4.541, 9.698, 23.343], [1.041, 0.664, 21.947], [1.041, 4.445, 23.334], [6.299, 4.314, 17.841], [4.544, 8.443, 21.76], [6.164, 1.236, 12.919], [8.04, 4.443, 23.332], [0.053, 7.957, 13.055], [2.791, 0.347, 23.764], [4.44, 1.718, 13.749], [10.143, 6.181, 17.173], [0.505, 0.329, 16.085], [2.793, 7.033, 22.241], [9.788, 3.151, 23.707], [2.283, 4.024, 16.022], [1.568, 10.104, 12.04], [3.981, 3.173, 15.267], [1.12, 0.601, 19.619], [9.794, 8.404, 23.717], [1.053, 2.213, 16.287], [7.424, 2.312, 13.822], [7.842, 3.264, 18.638], [8.042, 5.919, 21.948], [9.791, 1.782, 22.236], [0.638, 4.604, 19.245], [9.793, 7.034, 22.242], [2.793, 5.592, 23.761], [9.763, 1.38, 20.123], [6.046, 1.505, 20.067], [9.926, 7.363, 20.0], [8.025, 7.909, 12.792], [2.793, 3.152, 23.699], [1.037, 3.191, 21.75], [9.792, 0.347, 23.768], [2.792, 1.78, 22.23], [8.041, 3.192, 21.746], [7.857, 5.941, 18.401], [9.791, 5.592, 23.762], [1.043, 5.916, 21.948], [6.529, 7.762, 15.933], [1.042, 8.442, 21.76], [7.881, 1.201, 19.338], [1.041, 9.698, 23.342], [6.292, 7.034, 22.24], [6.29, 3.149, 23.701], [8.033, 7.918, 19.535], [9.157, 6.151, 14.677], [8.512, 8.342, 17.64], [4.543, 5.916, 21.943], [2.792, 8.404, 23.714], [8.174, 4.112, 14.361], [6.285, 9.988, 13.657], [6.14, 8.045, 13.781], [2.406, 3.236, 12.968], [9.734, 6.087, 12.268], [7.718, 5.114, 12.37], [2.688, 6.812, 19.949], [5.094, 6.118, 17.412], [0.646, 5.35, 15.472], [1.323, 2.072, 18.3], [8.244, 0.818, 17.438], [2.095, 7.976, 12.48], [8.98, 8.96, 15.031], [2.439, 9.498, 19.498], [1.062, 6.694, 10.904], [4.775, 10.179, 19.86], [0.237, 1.933, 11.853], [2.462, 0.684, 13.894], [7.304, 4.929, 16.139], [2.474, 3.636, 19.535]]}, "structure_after_r2SCAN": {"cell_angstrom": [10.5, 10.5, 29.0], "elements": "Si O O O O O Si Si Si O O Si O O O O Si O Si O O Si Si O O O Si O O Si O O Si Si O Si O Si O O Si Si Si O O O O O Si O O O O O O O O O Si O O O Si O Si O Si O O O Si O Hf Hf Hf O O O O O O O O O O O O Hf Hf Hf O O Hf Hf Hf O Hf Hf O Hf Hf O O O O O Hf O O O Hf Hf O Hf O O O Hf O Hf O O O O O O O O Hf O O O O O O Hf Hf Hf O Hf O O O O Lu O Lu O Dy O O O Lu O O Lu O O O Dy O Dy O Dy", "tags": "11100010111010010101100000010100011110001100100101010010101101101001010122221122211221111112112221212121112211112111221221111222221221212221112211111111111111111111", "positions_angstrom": [[5.225, 7.728, 10.784], [8.766, 5.545, 9.966], [6.355, 1.397, 10.779], [1.648, 9.165, 5.61], [3.771, 7.743, 5.232], [7.476, 1.032, 5.873], [0.929, 3.125, 12.768], [8.667, 5.42, 8.286], [7.367, 5.249, 10.868], [3.224, 1.576, 15.716], [4.602, 3.21, 11.199], [5.131, 8.196, 6.019], [2.31, 6.729, 14.31], [7.151, 5.95, 8.166], [3.136, 3.356, 7.175], [6.236, 6.453, 10.832], [9.757, 3.975, 6.264], [0.433, 9.639, 18.407], [4.71, 3.02, 7.147], [8.027, 8.772, 8.316], [2.008, 4.511, 9.199], [0.182, 9.459, 6.226], [2.316, 7.725, 5.928], [6.136, 0.165, 7.895], [9.752, 8.157, 5.888], [8.655, 4.036, 7.452], [6.038, 0.501, 6.335], [9.579, 10.27, 12.606], [9.465, 2.635, 5.458], [1.815, 5.232, 10.638], [4.958, 1.707, 6.209], [1.26, 6.576, 5.509], [10.224, 6.617, 6.073], [2.802, 7.919, 15.32], [4.698, 4.514, 13.612], [5.744, 2.746, 10.162], [4.447, 7.824, 15.439], [5.891, 5.716, 7.177], [1.317, 1.88, 8.477], [0.708, 3.971, 6.981], [6.734, 9.436, 8.745], [3.869, 4.101, 12.307], [0.189, 0.71, 8.635], [9.818, 6.382, 7.645], [5.136, 8.408, 18.067], [0.458, 9.828, 7.802], [9.933, 0.17, 5.51], [6.848, 3.922, 10.16], [9.016, 1.282, 6.226], [2.637, 9.176, 14.33], [6.062, 6.858, 6.003], [10.362, 0.19, 10.1], [9.345, 1.273, 7.847], [4.539, 5.926, 8.069], [3.812, 7.588, 9.927], [2.402, 7.455, 7.538], [4.657, 8.031, 12.256], [9.585, 5.311, 5.335], [9.42, 8.821, 13.35], [10.592, 4.286, 13.621], [4.741, 8.423, 7.59], [2.18, 7.784, 16.82], [0.26, 0.375, 11.652], [5.104, 2.772, 8.691], [5.464, 7.625, 16.686], [5.697, 9.625, 5.512], [1.774, 3.389, 8.046], [0.778, 4.302, 11.436], [5.662, 4.224, 6.577], [3.224, 5.36, 11.49], [3.788, 7.325, 8.345], [5.944, 9.019, 10.09], [4.911, 4.381, 23.168], [8.411, 9.634, 23.186], [6.661, 1.717, 22.071], [8.411, 0.602, 21.794], [3.252, 1.528, 20.011], [0.996, 2.079, 14.123], [6.663, 8.339, 23.556], [4.912, 3.128, 21.583], [8.415, 8.383, 21.601], [7.451, 9.744, 19.385], [10.27, 3.649, 16.34], [6.659, 5.529, 23.601], [6.658, 0.283, 23.607], [4.909, 4.539, 19.067], [5.632, 3.118, 16.564], [9.765, 9.968, 16.67], [4.886, 6.505, 19.256], [9.802, 4.578, 18.116], [6.616, 7.039, 20.02], [4.911, 0.601, 21.786], [8.626, 6.799, 16.244], [1.532, 7.95, 18.833], [4.911, 9.636, 23.183], [1.411, 0.602, 21.787], [1.411, 4.383, 23.174], [6.594, 4.315, 17.742], [4.913, 8.381, 21.6], [6.437, 1.221, 12.83], [8.41, 4.381, 23.172], [0.254, 7.994, 12.942], [3.161, 0.285, 23.604], [4.736, 1.748, 13.658], [10.454, 6.219, 17.043], [0.839, 0.354, 15.993], [3.163, 6.971, 22.08], [10.158, 3.089, 23.547], [2.576, 4.044, 15.884], [1.709, 10.178, 11.96], [4.294, 3.184, 15.172], [1.48, 0.584, 19.458], [10.164, 8.342, 23.557], [1.348, 2.248, 16.184], [7.695, 2.306, 13.727], [8.163, 3.276, 18.505], [8.412, 5.857, 21.788], [10.16, 1.72, 22.075], [0.917, 4.608, 19.1], [10.163, 6.972, 22.082], [3.163, 5.53, 23.601], [10.125, 1.34, 19.972], [6.393, 1.514, 19.916], [10.274, 7.335, 19.854], [8.231, 7.887, 12.739], [3.162, 3.09, 23.539], [1.406, 3.129, 21.59], [10.162, 0.285, 23.608], [3.161, 1.718, 22.07], [8.411, 3.13, 21.586], [8.174, 5.972, 18.282], [10.161, 5.53, 23.602], [1.413, 5.854, 21.787], [6.826, 7.793, 15.834], [1.412, 8.38, 21.6], [8.228, 1.208, 19.214], [1.411, 9.636, 23.182], [6.662, 6.972, 22.08], [6.66, 3.087, 23.54], [8.367, 7.906, 19.409], [9.45, 6.156, 14.556], [8.851, 8.362, 17.532], [4.912, 5.854, 21.783], [3.161, 8.342, 23.554], [8.565, 4.011, 14.424], [6.516, 9.968, 13.566], [6.312, 8.019, 13.692], [2.614, 3.17, 12.802], [9.897, 6.092, 12.234], [7.908, 5.048, 12.374], [3.008, 6.762, 19.806], [5.389, 6.107, 17.265], [0.976, 5.408, 15.362], [1.652, 2.111, 18.187], [8.604, 0.843, 17.316], [2.28, 8.034, 12.336], [9.259, 8.92, 14.971], [2.783, 9.473, 19.353], [1.21, 6.713, 10.828], [5.104, 10.194, 19.682], [0.308, 1.975, 11.783], [2.734, 0.736, 13.77], [7.608, 4.972, 16.056], [2.754, 3.66, 19.48]]}, "notes_on_the_results": {"known_limit": "Where our DFT code holds a lanthanide's 4f shell in the core, it uses pslibrary's PAW files with an added f projector. That projector was set by agreement with VASP, so a repeat in VASP isn't wholly independent. "}, "run_times": ["melt and quench of 2 cells with the learned potential PET-MAD, 64 runs (164 atoms): 3,044 to 5,144 s each on 4 vCPUs (AMD EPYC).", "r²SCAN relaxation in our DFT code, 128 runs (164 atoms): 127 to 1,263 s each on 16 vCPUs (AMD EPYC, Intel Xeon).", "HSE06 single point in our DFT code, 4 runs (164 atoms): 567 to 900 s each on 16 vCPUs (AMD EPYC)."]}